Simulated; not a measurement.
{"material": "amorphous SiO₂/largely crystalline HfO₂ with an oxide layer of 50% Cs and 50% Tl", "family": "dipole layers between amorphous silica and largely crystalline hafnia", "design": {"dopant": "Tl", "codopant": "Cs", "share": 50}, "added_cations_1e14_per_cm2": {"Cs": 3.63, "Tl": 3.63}, "method": "Learned potentials made this structure. NEP89 quenched the two films, and PET-MAD relaxed them, and then, with every mass set to 25 u, melted the middle of the stack at 5000 K, held it at 3200 K for 4.5 ps, cooled it to 1400 K in 9 ps and then to 100 K, and relaxed it. r²SCAN at 500 eV (PAW, Γ point, dipole correction) then relaxed it for up to 12 steps, towards 0.12 eV/Å. Atoms tagged 0 stayed where the potentials put them, and those tagged 2 moved as one body. The undoped stacks' and crystalline oxides' values were calculated beforehand in the DFT code, with the same PAW files. A threshold shift is the vacuum step of a blank, which is the same stack with a layer of HfO₂, less this stack's.", "check_against_measurements": "This method missed its check: for six elements, differences between mean shifts were 0.32 V off, where 0.25 was allowed and predicting no change gives 0.44. That supports a large change's direction, and not its size. The other quantities are unchecked. No measured shift was compared for Cs. No measured shift was compared for Tl.", "limits": "There is no silicon channel, gate metal or fixed charge, and the layer was put at the interface by hand. The potentials have no explicit long-range electrostatics. PET-MAD's energies favour large dipoles more than r²SCAN's do, so it probably exaggerates differences between layers. The slab's free faces can set its gap. The melt's height is fixed by an assumed volume for each oxide, which the added thickness mostly repeats.", "note": "This is one small glass. Its step scatters from glass to glass by 0.6 to 1.2 V, depending on the layer, so only the mean of many is a prediction. A state's shares are as the DFT code divides it among the atoms, and another division would give other shares.", "zero_of_the_shifts": "The blank only adds HfO₂ to HfO₂, which should shift nothing, yet its vacuum step lies 0.26 ± 0.05 V from that of the stack with no layer, for an unknown cause. So the zero of these shifts is unsure by about that much, and those from the blank were mostly more negative than the measured ones.", "threshold_shift_of_all_cells_V": {"mean": -1.722, "standard_error": 0.103, "cells": 122, "mean_from_the_stack_with_no_layer": -1.457}, "r2SCAN": {"vacuum_step_hafnia_less_silica_eV": -0.184, "slab_gap_eV": 3.407, "highest_filled_state_shares": {"O": 0.61, "Si": 0.0, "Hf": 0.04, "Cs": 0.02, "Tl": 0.34}, "lowest_empty_state_shares": {"O": 0.47, "Si": 0.11, "Hf": 0.02, "Cs": 0.18, "Tl": 0.22}, "threshold_shift_V": -1.408, "largest_force_left_eV_per_angstrom": 0.062, "dopants": {"Cs": {"effective_coordination_number": 5.21, "oxygen_bond_angstrom": 3.122, "share_of_its_oxygens_on_Si": 0.7, "share_of_its_oxygens_on_Hf": 0.39}, "Tl": {"effective_coordination_number": 2.55, "oxygen_bond_angstrom": 2.456, "share_of_its_oxygens_on_Si": 0.0, "share_of_its_oxygens_on_Hf": 1.0}}, "Si_O_Si_bridges": 47, "oxygens_on_one_Si": 3, "O_O_bonds": 0}, "structure_from_the_learned_potentials": {"cell_angstrom": [10.5, 10.5, 30.0], "elements": "O O O Si O Si O Si O O O Si Si O Si O Si O O Si O O O Si Si O O O Si Si O Si O Si O Si O Si O Si O O Si O Si O O O O Si O O O O O O O O O O Si O Si O Si O O O O O Si O O O O O Hf O Hf Hf Hf Hf O O O O Hf O O Hf O O Hf O O Hf O O Hf O O O Hf O O O O Hf O Hf Hf O O O Hf O Hf O Hf O Hf O O Hf O O O O O O O O O O Hf Hf O Hf O Hf O O Hf O Cs O O Tl Cs O O Tl Tl Cs Tl Cs", "tags": "000101100101110000010110110111000110101010011011010010101100001101010001111121112211212122222212221121112121221222111212111222212112112122122112111111111111", "positions_angstrom": [[5.747, 2.725, 7.721], [1.735, 3.892, 5.752], [0.318, 4.396, 7.899], [6.347, 2.999, 9.184], [6.294, 5.914, 7.581], [5.318, 4.005, 11.702], [2.247, 4.551, 9.843], [0.259, 4.372, 6.272], [9.318, 0.576, 5.491], [9.643, 5.312, 13.112], [5.131, 6.697, 5.485], [10.072, 9.264, 11.653], [0.77, 5.068, 9.301], [0.256, 2.955, 12.201], [8.843, 1.992, 6.151], [10.344, 5.91, 5.868], [7.461, 5.685, 8.683], [9.013, 8.357, 6.131], [1.593, 8.544, 7.855], [7.266, 9.104, 12.431], [6.5, 4.325, 5.53], [5.312, 8.432, 10.133], [0.035, 0.262, 12.251], [5.953, 2.95, 6.132], [1.35, 8.206, 9.388], [6.254, 7.848, 12.263], [3.918, 0.04, 8.718], [10.175, 4.728, 10.466], [0.12, 4.633, 12.04], [4.148, 8.854, 9.132], [9.634, 3.344, 5.661], [9.035, 6.769, 6.333], [1.346, 0.962, 8.523], [2.924, 5.158, 11.217], [5.947, 2.653, 12.402], [6.416, 5.857, 5.952], [0.302, 9.108, 10.209], [2.049, 9.017, 6.372], [6.81, 1.696, 10.081], [10.226, 0.905, 8.554], [6.934, 6.484, 9.977], [4.352, 7.884, 7.824], [3.193, 3.701, 6.481], [0.912, 6.67, 9.362], [5.691, 6.907, 11.01], [0.735, 9.336, 5.515], [2.788, 8.585, 10.024], [5.199, 3.673, 10.1], [9.304, 1.963, 7.72], [6.909, 1.515, 11.708], [8.743, 6.346, 7.905], [9.842, 10.011, 7.827], [1.597, 5.389, 12.176], [4.4, 3.028, 5.568], [8.472, 9.275, 11.321], [3.531, 5.275, 6.962], [3.723, 4.008, 12.09], [4.003, 6.359, 10.968], [7.236, 1.981, 5.816], [2.794, 10.474, 6.48], [9.833, 9.723, 6.227], [7.792, 6.409, 5.377], [9.913, 1.656, 11.658], [8.408, 1.865, 12.214], [3.943, 6.858, 6.588], [9.886, 1.381, 10.071], [7.516, 4.09, 9.0], [0.015, 8.132, 12.676], [2.828, 7.73, 5.774], [3.059, 2.506, 7.603], [2.815, 0.906, 7.832], [6.466, 0.063, 12.296], [9.555, 0.411, 20.237], [7.668, 2.536, 18.803], [9.716, 5.307, 17.749], [7.205, 4.923, 19.582], [0.487, 5.518, 24.192], [0.247, 2.918, 18.854], [5.74, 3.607, 18.831], [0.555, 1.797, 20.449], [2.238, 8.183, 23.088], [7.486, 5.519, 24.192], [4.156, 2.317, 18.699], [7.955, 7.489, 18.689], [7.487, 6.772, 22.609], [8.036, 8.782, 13.805], [9.236, 8.182, 23.09], [7.206, 10.153, 19.624], [7.484, 4.048, 22.804], [5.733, 2.932, 23.094], [0.485, 9.298, 22.805], [9.234, 4.371, 24.62], [7.487, 0.267, 24.198], [7.484, 1.521, 22.617], [2.234, 8.049, 20.969], [0.486, 0.266, 24.199], [5.74, 9.62, 24.62], [2.236, 4.369, 24.622], [9.337, 7.14, 17.088], [9.466, 5.534, 20.553], [7.489, 9.3, 22.801], [5.746, 7.493, 20.876], [0.56, 6.804, 20.51], [6.024, 5.393, 12.005], [5.731, 1.564, 24.571], [5.862, 3.97, 16.922], [2.234, 6.812, 24.56], [7.549, 6.643, 20.482], [5.736, 6.814, 24.562], [3.985, 5.519, 24.19], [9.253, 7.153, 14.031], [3.982, 4.046, 22.802], [9.234, 9.618, 24.623], [9.237, 1.562, 24.571], [9.108, 4.071, 19.217], [3.66, 7.585, 18.655], [3.854, 6.63, 20.364], [2.233, 1.559, 24.573], [7.628, 1.394, 20.462], [5.733, 4.373, 24.616], [3.802, 1.362, 20.368], [5.758, 2.31, 20.823], [4.171, 10.079, 19.613], [2.234, 2.929, 23.097], [0.486, 6.771, 22.607], [3.986, 6.772, 22.607], [2.238, 9.617, 24.618], [9.174, 2.808, 20.999], [9.238, 6.812, 24.564], [9.145, 8.055, 20.977], [2.299, 2.686, 21.019], [0.486, 1.519, 22.615], [0.037, 7.465, 15.454], [1.841, 0.42, 19.855], [9.234, 2.931, 23.096], [2.421, 9.171, 18.896], [3.983, 1.52, 22.615], [5.739, 8.183, 23.088], [0.419, 8.067, 18.914], [3.988, 0.266, 24.198], [3.99, 9.299, 22.804], [2.0, 5.584, 20.105], [8.998, 9.265, 19.267], [0.486, 4.046, 22.805], [2.671, 7.843, 14.394], [9.231, 9.259, 17.297], [4.581, 5.006, 19.582], [5.59, 6.128, 16.191], [3.959, 1.648, 15.998], [8.118, 6.537, 15.628], [2.289, 9.735, 17.054], [5.676, 9.236, 17.906], [2.225, 4.356, 18.049], [8.388, 3.396, 15.386], [0.3, 0.031, 16.068], [3.013, 1.086, 11.427]]}, "structure_after_r2SCAN": {"cell_angstrom": [10.5, 10.5, 30.0], "elements": "O O O Si O Si O Si O O O Si Si O Si O Si O O Si O O O Si Si O O O Si Si O Si O Si O Si O Si O Si O O Si O Si O O O O Si O O O O O O O O O O Si O Si O Si O O O O O Si O O O O O Hf O Hf Hf Hf Hf O O O O Hf O O Hf O O Hf O O Hf O O Hf O O O Hf O O O O Hf O Hf Hf O O O Hf O Hf O Hf O Hf O O Hf O O O O O O O O O O Hf Hf O Hf O Hf O O Hf O Cs O O Tl Cs O O Tl Tl Cs Tl Cs", "tags": "000101100101110000010110110111000110101010011011010010101100001101010001111121112211212122222212221121112121221222111212111222212112112122122112111111111111", "positions_angstrom": [[5.747, 2.725, 7.721], [1.735, 3.892, 5.752], [0.318, 4.396, 7.899], [6.357, 2.987, 9.186], [6.294, 5.914, 7.581], [5.326, 3.98, 11.688], [2.273, 4.546, 9.818], [0.259, 4.372, 6.272], [9.318, 0.576, 5.491], [9.618, 5.205, 13.055], [5.131, 6.697, 5.485], [10.053, 9.207, 11.624], [0.791, 5.051, 9.301], [0.295, 2.885, 12.18], [8.843, 1.992, 6.151], [10.344, 5.91, 5.868], [7.461, 5.685, 8.683], [9.013, 8.357, 6.131], [1.593, 8.544, 7.855], [7.272, 9.068, 12.428], [6.5, 4.325, 5.53], [5.306, 8.418, 10.127], [0.029, 0.196, 12.235], [5.953, 2.95, 6.132], [1.346, 8.191, 9.387], [6.235, 7.836, 12.256], [3.918, 0.04, 8.718], [10.197, 4.672, 10.442], [0.134, 4.557, 12.015], [4.145, 8.855, 9.134], [9.634, 3.344, 5.661], [9.035, 6.769, 6.333], [1.346, 0.962, 8.523], [2.932, 5.128, 11.214], [5.962, 2.628, 12.376], [6.416, 5.857, 5.952], [0.278, 9.092, 10.171], [2.049, 9.017, 6.372], [6.819, 1.673, 10.063], [10.226, 0.905, 8.554], [6.932, 6.488, 9.968], [4.352, 7.884, 7.824], [3.193, 3.701, 6.481], [0.912, 6.655, 9.343], [5.682, 6.887, 11.012], [0.735, 9.336, 5.515], [2.782, 8.576, 10.019], [5.2, 3.652, 10.086], [9.304, 1.963, 7.72], [6.923, 1.484, 11.694], [8.743, 6.346, 7.905], [9.842, 10.011, 7.827], [1.599, 5.322, 12.162], [4.4, 3.028, 5.568], [8.453, 9.249, 11.291], [3.531, 5.275, 6.962], [3.735, 3.976, 12.076], [3.998, 6.342, 10.967], [7.236, 1.981, 5.816], [2.794, 10.474, 6.48], [9.833, 9.723, 6.227], [7.792, 6.409, 5.377], [9.93, 1.597, 11.654], [8.423, 1.827, 12.195], [3.943, 6.858, 6.588], [9.876, 1.352, 10.064], [7.516, 4.09, 9.0], [-0.002, 8.031, 12.585], [2.828, 7.73, 5.774], [3.059, 2.506, 7.603], [2.815, 0.906, 7.832], [6.471, 0.04, 12.298], [9.833, 0.039, 20.112], [7.944, 2.142, 18.652], [9.854, 4.905, 17.52], [7.465, 4.505, 19.505], [0.773, 5.102, 24.058], [0.537, 2.561, 18.715], [6.007, 3.214, 18.711], [0.836, 1.43, 20.318], [2.524, 7.766, 22.953], [7.772, 5.103, 24.058], [4.406, 1.944, 18.568], [8.18, 7.121, 18.578], [7.774, 6.355, 22.474], [8.059, 8.726, 13.783], [9.522, 7.766, 22.956], [7.473, 9.774, 19.534], [7.771, 3.631, 22.67], [6.02, 2.515, 22.96], [0.772, 8.881, 22.67], [9.521, 3.955, 24.485], [7.774, -0.15, 24.064], [7.77, 1.104, 22.482], [2.513, 7.665, 20.82], [0.773, -0.151, 24.064], [6.027, 9.203, 24.486], [2.522, 3.953, 24.488], [9.515, 6.794, 16.989], [9.764, 5.145, 20.357], [7.775, 8.884, 22.667], [6.027, 7.095, 20.735], [0.842, 6.414, 20.381], [6.027, 5.372, 11.976], [6.017, 1.147, 24.436], [6.127, 3.547, 16.796], [2.521, 6.395, 24.426], [7.827, 6.232, 20.363], [6.022, 6.398, 24.428], [4.271, 5.102, 24.056], [9.267, 7.041, 13.964], [4.269, 3.629, 22.668], [9.52, 9.201, 24.488], [9.524, 1.145, 24.436], [9.373, 3.676, 19.047], [3.914, 7.23, 18.5], [4.14, 6.266, 20.206], [2.52, 1.143, 24.439], [7.91, 1.024, 20.333], [6.02, 3.957, 24.482], [4.07, 0.973, 20.242], [6.03, 1.927, 20.673], [4.426, 9.702, 19.452], [2.52, 2.512, 22.963], [0.772, 6.354, 22.473], [4.273, 6.355, 22.473], [2.525, 9.2, 24.483], [9.454, 2.432, 20.855], [9.525, 6.396, 24.43], [9.433, 7.65, 20.848], [2.582, 2.299, 20.886], [0.772, 1.102, 22.481], [0.138, 7.214, 15.309], [2.106, 0.046, 19.713], [9.52, 2.514, 22.962], [2.654, 8.796, 18.769], [4.269, 1.104, 22.481], [6.025, 7.766, 22.954], [0.669, 7.658, 18.764], [4.275, -0.15, 24.064], [4.277, 8.882, 22.67], [2.283, 5.203, 19.941], [9.257, 8.896, 19.184], [0.772, 3.629, 22.671], [2.847, 7.455, 14.621], [9.458, 8.93, 17.213], [4.857, 4.682, 19.329], [5.725, 5.736, 16.208], [4.221, 1.214, 15.918], [8.205, 6.347, 15.548], [2.461, 9.363, 16.925], [5.96, 8.887, 17.804], [2.525, 3.986, 17.926], [8.598, 3.125, 15.302], [0.467, -0.284, 15.974], [3.064, 0.928, 11.606]]}, "run_times": ["melt and quench of 2 cells with the learned potential PET-MAD, 64 runs (156 atoms): 1,880 to 4,487 s each on 4 vCPUs (AMD EPYC, Intel Xeon).", "r²SCAN relaxation, 124 runs (156 atoms): 123 to 1,184 s each on 16 vCPUs (AMD EPYC, Intel Xeon).", "HSE06 single point, 4 runs (156 atoms): 455 to 1,571 s each on 16 vCPUs (AMD EPYC, Intel Xeon)."]}